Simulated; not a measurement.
{"reaction": "GaI3 → GaI2 + I", "what": "Loss of I from gallium triiodide as a radical, in the gas", "about": "Each species is calculated as one uncharged molecule in vacuum, in its lowest form found, whatever its form in a real solid, liquid or vapour. Molecules are chosen to fill series, and some have never been made.", "series": ["Loss of I from MI3 as a radical, in the gas", "Loss of X from GaX3 as a radical, in the gas", "Loss of I from GaIZ2 as a radical, in the gas", "Loss of I from GaIₙH₃₋ₙ as a radical, in the gas", "Loss of I from GaIₙ as a radical, in the gas"], "method": {"program": "The DFT code, in Gaussian basis sets, with all electrons and scalar relativity (X2C).", "structures": "Shapes, conformers and spins were searched with the learned potential OrbMol-v2. The lowest few of each spin were then relaxed in PBE0-D3(BJ), which also gave the harmonic vibrations. That used x2c-TZVPPall on C and H, and the energies' basis on other atoms.", "energies": "Single points on those structures, each with a search for lower electronic states, in x2c-TZVPPall (quadruple zeta from K on) with added diffuse functions, and with no counterpoise correction. Open shells are unrestricted, and so is a singlet where that lowers it. Each species has the spin that is lowest in ωB97M-V, which is the main method. ωB97M(2) is a double hybrid.", "CCSD(T)": "On restricted Hartree–Fock orbitals, in x2c-TZVPPall, plus MP2's change on going to x2c-QZVPPall with added diffuse functions. Hf to Hg instead have cc-pwCVTZ-PP and cc-pwCVQZ-PP, with core potentials. The valence is correlated, with any shells just under it, and the rest is frozen. It isn't extrapolated to a complete basis.", "thermal_terms": "An ideal gas at 1 bar, of rigid rotors with PBE0-D3(BJ)'s unscaled harmonic vibrations. The entropy of modes under about 100 cm⁻¹ is damped by Grimme's formula. Only one conformer counts, so entropies and free energies of floppy molecules are rough. All the methods share these terms, and the spin–orbit shift.", "charges_and_bond_orders": "Intrinsic charges and spin populations come from the DFT code's own form of intrinsic atomic orbitals, and bond orders are Wiberg–Mayer indices in similar orbitals.", "spin_orbit_coupling": "Its shift is that of self-consistent two-component PBE0, in a triple-zeta basis with spin–orbit core potentials on heavy atoms. A light degenerate radical has its first-order lowering instead, and a free F, Cl or Br atom has its hydride's shift plus that lowering (an atom's from the DFT code's built-in PBE atom)."}, "check_against_measurements": "This reaction counts as unchecked, as the check had too few cases like it. On 36 measured main-group bond enthalpies (nearly all to H, halogens or alkyls, and none of them to Ga or In), ωB97M-V is off by a mean of 10 kJ/mol (3.1%), and passes the marks that were set beforehand.", "check_of_the_search": "Of 139 random reactions that were searched again, with 2.5 times the effort and other random starts, 0 of 263 species and 2 of 32 saddles came out over 4 kJ/mol lower. The largest fall in a barrier was 41 kJ/mol (13%). The reaction enthalpies moved by a mean of 0.1 kJ/mol (0.04%). That leaves out 1 whose repeat hadn't ended.", "products_less_reactants": {"enthalpy_at_298_K_kJ_per_mol": {"ωB97M-V": 253.1, "PBE0-D3(BJ)": 262.1, "r²SCAN-D4": 257.5, "ωB97M(2)": 272.7, "CCSD(T)": 272.1}, "agreement": "The 5 values agree on its sign. They span 20 kJ/mol, or 8% of ωB97M-V's.", "its_parts_kJ_per_mol": {"ωB97M-V electronic energy": 286.9, "spin–orbit shift": -32.0, "PBE0-D3(BJ) zero-point energy": -2.7, "heating to 298 K": 1.0}, "PBE0-D3(BJ)_entropy_at_298_K_J_per_mol_K": 144, "ωB97M-V_Gibbs_energy_at_1_bar_kJ_per_mol": {"298 K": 210, "500 K": 180, "700 K": 149}, "D3(BJ)_dispersion's_part_of_PBE0's_value_kJ_per_mol": 8.4}, "the_broken_bond_in_PBE0-D3(BJ)": {"ligand": "I", "distances_Å": {"Ga–I": 2.463}, "bond_order": 1.11, "relaxed_force_constant_N_per_m": 172, "ligand's_intrinsic_charge_e": -0.09, "ligand's_Bader_charge_e": -0.36, "electronic_energy_to_part_the_unrelaxed_fragments_kJ_per_mol": 298, "their_relaxation_afterwards_kJ_per_mol": {"the rest": -4, "the ligand": 0}}, "ceilings_on_the_rate": {"method": "A rough ceiling, as no path was searched: the equilibrium constant, times the rate at which the two products would rejoin if every collision of hard spheres 5 Å across did so, and at most kT/h. A barrier to rejoining, a change of spin or the need to line up makes the real rate lower, perhaps by powers of ten. It's the forward rate alone, in the high-pressure limit, so a small molecule at a reactor's pressure can be far slower, and a surface far faster. The rates aren't checked against measurements, and an error of 10 kJ/mol changes one 8-fold at 300 °C. The methods share their entropies, whose error can be tenfold too, and isn't in the spread.", "200 °C": {"log10_of_the_rate_per_s": {"ωB97M-V": -10.7, "PBE0-D3(BJ)": -11.7, "r²SCAN-D4": -11.2, "ωB97M(2)": -12.8, "CCSD(T)": -12.8}, "spread_across_methods_in_powers_of_ten": 2.2, "in_ωB97M-V": {"set_by": "the products' parting", "ΔH_kJ_per_mol": 253, "log10_of_the_prefactor_of_exp(−ΔH/RT)_per_s": 17.2}}, "300 °C": {"log10_of_the_rate_per_s": {"ωB97M-V": -5.8, "PBE0-D3(BJ)": -6.6, "r²SCAN-D4": -6.2, "ωB97M(2)": -7.6, "CCSD(T)": -7.5}, "spread_across_methods_in_powers_of_ten": 1.8, "in_ωB97M-V": {"set_by": "the products' parting", "ΔH_kJ_per_mol": 252, "log10_of_the_prefactor_of_exp(−ΔH/RT)_per_s": 17.2}}, "400 °C": {"log10_of_the_rate_per_s": {"ωB97M-V": -2.4, "PBE0-D3(BJ)": -3.1, "r²SCAN-D4": -2.7, "ωB97M(2)": -3.9, "CCSD(T)": -3.8}, "spread_across_methods_in_powers_of_ten": 1.5, "in_ωB97M-V": {"set_by": "the products' parting", "ΔH_kJ_per_mol": 252, "log10_of_the_prefactor_of_exp(−ΔH/RT)_per_s": 17.2}}}, "species": [{"species": "GaI3", "name": "gallium triiodide", "formula": "GaI3", "spin": "singlet", "starts_relaxed": {"by the learned potential": 16, "by DFT, until clearly higher": 3}, "in_PBE0-D3(BJ)": {"bonds_to_the_centre": [{"ligand": "I", "count": 3, "distances_Å": {"Ga–I": 2.462}, "bond_order": 1.11, "relaxed_force_constant_N_per_m": 173, "ligand's_intrinsic_charge_e": -0.09}], "angles_degrees": {"I–Ga–I": [120]}, "centre's_charge_e": {"intrinsic": 0.28, "Bader": 1.08}, "dipole_moment_D": 0.0, "highest_filled_level_eV": -7.79, "orbital_gap_eV": 5.17, "zero_point_energy_kJ_per_mol": 5.7, "entropy_at_298_K_J_per_mol_K": 375, "strongest_harmonic_infrared_bands_[cm⁻¹,km/mol]": [[287, 110]], "atoms_Å": "Ga 0.000 0.000 0.000; I -2.342 -0.759 -0.041; I 1.279 -0.065 2.103; I 1.063 0.825 -2.063"}}, {"species": "GaI2", "name": "gallium diiodide", "formula": "GaI2", "spin": "doublet", "⟨S²⟩_in_ωB97M-V": 0.758, "starts_relaxed": {"by the learned potential": 8, "by DFT, until clearly higher": 3}, "in_PBE0-D3(BJ)": {"bonds_to_the_centre": [{"ligand": "I", "count": 2, "distances_Å": {"Ga–I": 2.529}, "bond_order": 1.16, "relaxed_force_constant_N_per_m": 128, "ligand's_intrinsic_charge_e": -0.11}], "angles_degrees": {"I–Ga–I": [122]}, "centre's_charge_e": {"intrinsic": 0.22, "Bader": 0.76}, "centre's_intrinsic_spin_population": 0.56, "dipole_moment_D": 1.19, "highest_filled_level_eV": -6.55, "orbital_gap_eV": 2.44, "zero_point_energy_kJ_per_mol": 2.9, "entropy_at_298_K_J_per_mol_K": 339, "strongest_harmonic_infrared_bands_[cm⁻¹,km/mol]": [[185, 6], [253, 56]], "atoms_Å": "Ga 0.000 0.000 0.000; I -2.367 -0.571 0.684; I 1.348 -1.496 -1.530"}}, {"species": "I", "name": "iodine atom", "formula": "I", "smiles": "[I]", "spin": "doublet", "⟨S²⟩_in_ωB97M-V": 0.753}], "run_times": ["search over shapes, conformers and spins, with the learned potential OrbMol-v2, 2 runs (3 to 4 atoms): 13 to 14 s each on 4 vCPUs (AMD EPYC).", "PBE0-D3(BJ) relaxations and vibrations, in the DFT code, 3 runs (1 to 4 atoms): 6 to 324 s each on 4 vCPUs (AMD EPYC).", "single points in four functionals, with PBE0's charges and bond orders, in the DFT code, 3 runs (1 to 4 atoms): 7 to 70 s each on 4 vCPUs (AMD EPYC).", "PBE0 single points without and with spin–orbit coupling, in the DFT code, 3 runs (1 to 4 atoms): 4 to 25 s each on 4 vCPUs (AMD EPYC).", "CCSD(T) in a triple-zeta basis, and MP2 in a quadruple-zeta one, in the DFT code (4 atoms): 27 s on 16 vCPUs (AMD EPYC).", "CCSD(T) in a triple-zeta basis, and MP2 in a quadruple-zeta one, in the DFT code (3 atoms): 46 s on 8 vCPUs (AMD EPYC).", "CCSD(T) in a triple-zeta basis, and MP2 in a quadruple-zeta one, in the DFT code (1 atoms): 5 s on 4 vCPUs (AMD EPYC).", "PBE0-D3(BJ) single points of the two unrelaxed fragments, in the DFT code (3 atoms): 11 s on 4 vCPUs (AMD EPYC)."]}